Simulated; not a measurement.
{"formula": "In7Sn2", "space_group": "P-31m", "property": "orbital make-up of the electronic states", "method": {"name": "r²SCAN, with Löwdin's projections of the states", "program": "our DFT code", "known_error": "In our tests on 61 crystals, our DFT code and VASP agreed within 0.05 eV on a centre and 1 point on a share nine times in ten, but another choice of orbitals often changes a share by 10 to 60% of itself, and typically moves a centre by 0.1 eV, or by 0.3 for an early metal's d and 0.7 for a metal's p."}, "notes": ["Our DFT code projects the states on free atoms' orbitals, made orthogonal by Löwdin's method, and our own script averages over energy, so counts and shares are approximate.", "A shell's centre is the mean energy of the middle 80% of its filled states, over all its element's atoms, and its marks are the means around their 10% and 90% points. Its count includes its share of the bonds, so a formally empty shell has one too.", "Energies are from the Fermi level, and states are counted down to −17 eV. A shell may have gaps between its marks, so its centre is a mean and needn't be a level. Weight in a distant band can pull a mark far out, and the centre too.", "Densities of states are of both spins, and are converged to about 5%, except beside narrow peaks and in dips. Those at the Fermi level are averaged over about 0.1 eV, so beside a steep edge they take in its tail.", "The rest of the states lies in shells that aren't named, such as most elements' outer s, or in no orbital, as between the atoms.", "These states are calculated without spin–orbit coupling, which would split In 5p and Sn 5p.", "The remaining notes are on the crystal's structure and ground state.", "r²SCAN puts grey tin, the reference for Sn, about 0.1 eV per atom too far below white tin, the metal (against the real difference in Mehl et al., arXiv:2010.07168). So a metal's formation energy can be about 0.1 eV too high for each Sn atom, as our fit to measured intermetallics also finds, with a wide scatter. That changes its energy above the hull only where elemental Sn is a competing phase."], "structure": {"cell": {"a": 5.811, "c": 8.183}, "sites": [["In", "1a", 0, 0, 0], ["In", "6k", 0.3339, 0, 0.3345], ["Sn", "2c", "1/3", "2/3", 0]], "relaxed_in": "r²SCAN", "starting_structure": "a calculated one from the Alexandria database"}, "values": {"filled_shells": {"In 5s": {"electrons_per_atom": 1.3, "centre_eV": -4.45, "lower_mark_eV": -8.3, "upper_mark_eV": -1.0}, "In 5p": {"electrons_per_atom": 1.7, "centre_eV": -3.78, "lower_mark_eV": -8.4, "upper_mark_eV": -0.6}, "Sn 5s": {"electrons_per_atom": 1.6, "centre_eV": -6.47, "lower_mark_eV": -9.7, "upper_mark_eV": -1.8}, "Sn 5p": {"electrons_per_atom": 2.3, "centre_eV": -3.17, "lower_mark_eV": -7.6, "upper_mark_eV": -0.5}}, "states_at_the_fermi_level_per_eV_per_atom": 0.5, "mean_states_per_eV_per_atom_in_ranges_from_the_fermi_level": {"−1.5 to 0 eV": 0.45, "−0.3 to 0 eV": 0.47, "0 to 0.3 eV": 0.48, "0 to 1.5 eV": 0.48}, "shares_at_the_fermi_level_percent": {"In 5p": 50, "In 5s": 23, "Sn 5p": 20, "Sn 5s": 4, "the rest": 3}, "states_at_the_fermi_level_per_eV_per_atom_of_its_element": {"In 5s": 0.15, "In 5p": 0.32, "Sn 5s": 0.081, "Sn 5p": 0.46}}, "ground_state": {"method": "r²SCAN", "program": "our DFT code", "energy_above_hull_meV_per_atom": 69, "magnetic_order": "none"}, "notes_on_the_results": {"notes": ["Within 1.5 eV of the Fermi level the density of states, per eV and atom and averaged over about 0.1 eV, is highest (0.51) at −1.20 eV. Within 1.5 eV of the Fermi level it is lowest (0.39) at −0.70 eV."]}, "run_times": {"this_property": ["Our DFT code, r²SCAN single point with density of states (9 atoms, 245 k-points, 1,352-point k-mesh for the density of states): 12 s on 16 vCPUs (AMD EPYC)."]}}